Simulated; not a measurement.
{"formula": "Mg2PaNpO8", "space_group": "Cmmm", "property": "band gap", "method": {"name": "HSE06, without phonons or spin–orbit coupling, but for the values that name the coupling", "program": "dft", "known_error": "In our three tests on gaps that end in an empty f level, HSE06 without spin–orbit coupling lay 0 to 1.1 eV above the measured optical gap."}, "notes": ["HSE06's band edges were sought on its k-mesh, at points where the ground state's bands lie at or near their edges, and where its own levels pointed to a narrower gap. So a place that symmetry doesn't fix is usually taken from those bands, and is only rough.", "The change that spin–orbit coupling makes to the gap is from HSE06 made self-consistent with it.", "Coordinates of k are in the reciprocal axes of the conventional cell.", "The remaining notes are on the crystal's structure and ground state.", "Few compounds of Pa have been made, so a missing competing phase is likelier than usual."], "structure": {"cell": {"a": 6.605, "b": 6.609, "c": 6.99}, "sites": [["Mg", "4k", 0, 0, 0.2409], ["Pa", "2b", 0.5, 0, 0], ["Np", "2c", 0.5, 0, 0.5], ["O", "4g", 0.1945, 0, 0], ["O", "4h", 0.211, 0, 0.5], ["O", "8n", 0, 0.3055, 0.2682]], "relaxed_in": "r²SCAN", "starting_structure": "a calculated one from the Alexandria database"}, "values": {"band_gap_eV": 2.24, "gap_type": "indirect", "valence_top_at": "near k = (0, 0.38, 0)", "conduction_bottom_at": "zone-boundary point k = (0, 1, 0)", "least_direct_gap_eV": 2.28, "least_direct_gap_at": "zone-boundary point k = (0, 1, 0)", "band_gap_with_spin_orbit_eV": 2.01, "gap_type_with_spin_orbit": "indirect, but nearly direct", "least_direct_gap_with_spin_orbit_eV": 2.03}, "ground_state": {"method": "r²SCAN", "program": "dft", "energy_above_hull_meV_per_atom": 58, "band_gap_eV": 0.64, "band_gap_with_spin_orbit_eV": 0.52, "magnetic_order": "none"}, "notes_on_the_results": {"notes": ["The coupling changes the ground state's gap by at most a third, and on average narrows its direct gaps by under a third of the least one, so the bands are taken not to be inverted by it."]}, "run_times": {"this_property": ["HSE06 single point with band energies (12 atoms, 108 k-points, bands at 4 k-points): 52 s on 16 vCPUs (AMD EPYC).", "HSE06+SOC single point with band energies (12 atoms, 108 k-points, bands at 2 k-points): 10 min on 16 vCPUs (Intel Xeon).", "Together these used 3.0 vCPU-hours."]}}